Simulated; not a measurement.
{"formula": "Mg2Hf2Pt3", "space_group": "R-3m", "property": "electric field gradients and quadrupole couplings", "method": {"name": "r²SCAN", "program": "dft", "known_error": "These runs use's own PAW data, which differ from the ground state's."}, "notes": ["The gradients are for atoms at rest. Vzz is the tensor's principal value of largest size. A coupling is the size of eQVzz/h, for the isotope's tabulated quadrupole moment Q (Stone, IAEA, INDC(NDS)-0833, 2021). A site's number counts its element's sites in the structure's order.", "Spin–orbit coupling is left out, which can move the gradients at and beside Hf and Pt. In our tests it moved some heavy elements' by next to nothing, and Bi's in Bi₂Se₃ by over half."], "caution": "Some of these results are doubtful; see the notes after them.", "values": {"sites": {"Mg": {"Vzz_1e21_V_per_m2": -1.64, "asymmetry": 0.0, "isotope": "25Mg", "quadrupole_coupling_size_MHz": 7.9, "highest_NQR_line_MHz": 2.37}, "Hf": {"Vzz_1e21_V_per_m2": 26.5, "asymmetry": 0.0, "isotope": "177Hf", "quadrupole_coupling_size_MHz": 2156, "highest_NQR_line_MHz": 462}, "Pt1": {"Vzz_1e21_V_per_m2": 2.18, "asymmetry": 0.0, "Vzz_axis": "along c (towards a neighbouring Mg)"}, "Pt2": {"Vzz_1e21_V_per_m2": -1.12, "asymmetry": 0.0, "Vzz_axis": "along c (along its bonds to Hf and Mg)"}}}, "structure": {"cell": {"a": 4.598, "c": 21.698}, "sites": [["Mg", "6c", 0, 0, 0.1319], ["Hf", "6c", 0, 0, 0.3834], ["Pt", "3a", 0, 0, 0], ["Pt", "6c", 0, 0, 0.2573]], "relaxed_in": "r²SCAN", "starting_structure": "a calculated one from the Alexandria database"}, "ground_state": {"method": "r²SCAN", "program": "dft", "energy_above_hull_meV_per_atom": 54, "magnetic_order": "none"}, "notes_on_the_results": {"notes": ["By Löwdin's projections in the DFT code, Pt1's d orbitals hold 9.00 electrons, and dxy + dx²−y² − (dxz + dyz)/2 − dz² is −0.07, with z along the axis of Vzz; Pt2's d orbitals hold 9.04 electrons, and dxy + dx²−y² − (dxz + dyz)/2 − dz² is −0.04, with z along the axis of Vzz. These counts move charge from anions to cations, so they compare only between sites with like neighbours, and to about 0.03 electron. A positive imbalance makes Vzz more positive, but uneven p orbitals, which aren't counted, often outweigh it.", "The gradient at Pt1 and Pt2 is what is left of large parts that cancel.", "At Mg and Hf, a coarser mesh of k-points may change the gradient by up to a quarter, or by 0.04 × 10²¹ V/m² where it is small.", "We haven't compared a gradient at Pt1 and Pt2 with measurement, so the known error doesn't cover it."]}, "run_times": {"this_property": ["r²SCAN single point with electric field gradients (7 atoms, 2,916 k-points): 56 s on 4 vCPUs (Intel Xeon).", "r²SCAN single point with electric field gradients on a coarser k-mesh as a check (7 atoms, 1,372 k-points): 71 s on 4 vCPUs (Intel Xeon).", "r²SCAN single point (7 atoms, 864 k-points): 66 s on 4 vCPUs (Intel Xeon).", "Together these used 13 vCPU-minutes."]}}